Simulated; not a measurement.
{"film": "hydrogenated amorphous silicon nitride (SiN:H) with 20% H", "gas": "Ne", "method": "Plane-wave PAW DFT in VASP 6.6.1, at Γ, in fixed periodic cells with one neutral molecule or atom of the gas. The learned potential PET-MAD-S 1.6, with D3, proposed the sites and paths, and chose the optimiser's steps. Any structure here was then relaxed on r²SCAN+rVV10's own forces, with a cutoff of 400 eV and VASP's standard PAW datasets for most non-metals. Those settings also gave the vibrations, and leave multiple bonds such as N₂'s about 1% too long. Energies are single points at those structures, with more accurate datasets and a cutoff of 600 eV, in r²SCAN+rVV10, rev-vdW-DF2, PBE0-D3(BJ) and r²SCAN. The last lacks long-range dispersion, and any of them may prefer another site or path than the first's. Spin is assumed to be absent. Energies have no zero-point or thermal term, unless they say so.", "cells": "The film is modelled by 5 periodic cells, with no surface, which were chosen from 12 for a low energy and a wide gap. Each was built from chosen groups, with no dangling bond, by Wooten, Winer and Weaire's bond switching on our own rough springs, at a chosen 2.5 g/cm³, so its chemistry is assumed, and a deposited film has more defects. The learned potential PET-MAD-S 1.6 then relaxed each, with or without a brief anneal, and kept whichever of 40 or more local disturbances lowered it, and r²SCAN+rVV10 relaxed it to zero stress. Relaxing them left one twofold N, in the fourth. This case tried 5 of them, with their atoms relaxed again in VASP.", "check_against_measurements": "This case has no verdict of its own. r²SCAN+rVV10's medians, with zero-point energy, were compared with measurements by marks that were set beforehand. For He, Ne, H₂, O₂, Ar and N₂ in plain, melt-quenched amorphous SiO₂ they're 0.07 eV from silica glass's heats of solution on average, and five bind too strongly. That passes the mark of 0.1 eV, but is 64% of their mean size, so it shows little more than that they're small. SiO₂ of ordinary density that was built by bond switching does the same.", "known_errors": "These are in r²SCAN+rVV10, with percentages of the values' mean size. A case's cells scatter by 0.12 eV (33%) on average, as a standard deviation, so a median of five is itself rough. In cells of 22 films, nearly all of light elements, eight k-points, relaxing at the final settings, or single points in a second code (our DFT code) each moved the value by at most 0.006 eV (under 2%) on average, as did eight copies of the cell with one molecule, in the learned potential. A harder search from another seed found a site more than 0.05 eV lower in 1 of 30 cells, by 0.38 eV (57% of that one).", "film_alone": {"atoms_in_a_cell": {"Si": 44, "N": 62, "H": 26}, "density_g_per_cm3": 2.52, "median_gap_at_Γ_eV": {"r²SCAN+rVV10": 4.0, "rev-vdW-DF2": 3.49, "PBE0-D3(BJ)": 5.73, "r²SCAN": 4.16}}, "definitions": "A cell's energy of solution is that of moving one molecule or atom from the vacuum to the lowest site found in that cell, and is negative where it binds. The gas has to stay whole, with no new covalent bond, though it may bind to a metal's ion, and H₂O, NH₃, HF and H₂ to any cation. The potential relaxed it from dozens of starts in each cell, and r²SCAN+rVV10 from the lowest few of those. A real film also has rare sites that cells so small lack, which could hold the first of a gas more tightly. The gas's vibrations are harmonic, with the film held. One whose force constant is negative or under 0.05 eV/Å² is listed as soft, and is raised to that wherever it's used. The film's strain energy is that of its atoms as they stand, with the gas taken away, minus the relaxed film's. Two of the film's atoms count as bonded up to 0.33 Å beyond their covalent radii's sum, but not a metal to a metal, Si or Ge, nor two cations that only share an edge. A bond is listed as broken or made only if their distance also changes by more than 0.5 Å.", "cells_with_a_value": 5, "median_energy_of_solution_eV": {"r²SCAN+rVV10": -0.07, "rev-vdW-DF2": 0.03, "PBE0-D3(BJ)": 0.03, "r²SCAN": 0.05}, "methods_with_dispersion_agree": {"on_the_sign": false, "spread_eV": 0.1, "as_a_percent_of_r²SCAN+rVV10's": 143}, "r²SCAN+rVV10's_median_with_the_gas's_zero-point_energy_eV": -0.05, "by_cell": {"cell 1": {"energy_above_the_free_gas_eV": {"r²SCAN+rVV10": -0.07, "rev-vdW-DF2": 0.03, "PBE0-D3(BJ)": 0.03, "r²SCAN": 0.05}, "r²SCAN+rVV10": {"zero-point_energy_above_the_free_gas's_eV": 0.02, "gas's_wavenumbers_per_cm": [60, 90, 150], "nearest_contacts_Å": "Ne···H 2.31, Ne···H 2.34, Ne···H 2.53, Ne···H 2.70, Ne···N 2.78, Ne···N 2.88", "gas's_Bader_charge": -0.03, "from_its_centre_to_the_untouched_film's_nearest_atom_Å": 2.27, "film's_largest_move_Å": "H 0.08", "film's_strain_energy_eV": 0.01, "film's_bonds_changed": "none", "film's_atoms_within_4_Å_of_that_centre": "H 0.63 0.27 -2.21; H -0.43 2.27 0.36; H 1.77 0.38 1.76; H -0.49 -2.41 1.11; N 0.41 -2.66 0.71; N -2.01 1.13 -1.74; H -2.24 -1.61 0.89; N -1.35 2.66 0.50; H 2.56 1.41 -1.09; N 0.70 1.07 -2.85; H -2.95 0.41 1.21; Si -2.64 2.03 -0.40; N 3.21 -0.99 0.03; Si 2.87 -0.59 1.69; Si -0.79 1.91 -2.72; H 2.67 2.07 0.63; Si 0.46 -3.43 -0.82; N -0.94 -2.98 -1.82; Si 3.47 0.26 -1.16; N -3.53 0.93 0.56; N 1.89 -2.80 -1.65; H -1.34 1.24 3.42"}}, "cell 2": {"energy_above_the_free_gas_eV": {"r²SCAN+rVV10": -0.02, "rev-vdW-DF2": 0.11, "PBE0-D3(BJ)": 0.08, "r²SCAN": 0.1}, "r²SCAN+rVV10": {"zero-point_energy_above_the_free_gas's_eV": 0.02, "gas's_wavenumbers_per_cm": [70, 100, 160], "nearest_contacts_Å": "Ne···H 2.16, Ne···H 2.30, Ne···H 2.42, Ne···H 2.48, Ne···H 2.54, Ne···H 2.75", "gas's_Bader_charge": -0.04, "from_its_centre_to_the_untouched_film's_nearest_atom_Å": 2.12, "film's_largest_move_Å": "H 0.21", "film's_strain_energy_eV": 0.01, "film's_bonds_changed": "none", "film's_atoms_within_4_Å_of_that_centre": "H -0.56 2.09 -0.09; H 1.44 -0.01 -1.79; H 2.17 -0.88 0.65; H 0.23 -2.00 1.44; H -1.47 0.28 2.06; H -1.83 -2.03 0.26; N -2.10 0.87 -1.77; N 2.32 -0.62 1.62; N -0.51 2.79 -0.82; N 1.20 -0.37 -2.71; N -2.05 -0.52 2.32; Si 1.17 -1.55 2.49; H 2.26 2.38 -0.69; Si -2.88 -1.36 1.05; H 0.65 -3.23 -0.89; N -2.81 1.79 0.84; H -2.36 0.23 -2.51; Si -1.38 2.34 -2.23; H 0.72 2.32 2.57; Si -3.33 1.07 -0.61; Si 0.85 -2.12 -2.93; N 0.29 -0.68 3.73; H -3.19 1.30 1.65; H -0.63 -2.20 -3.10; N -3.86 -0.53 -0.23; N 1.23 -3.38 -1.72"}}, "cell 3": {"energy_above_the_free_gas_eV": {"r²SCAN+rVV10": 0.01, "rev-vdW-DF2": 0.12, "PBE0-D3(BJ)": 0.09, "r²SCAN": 0.12}, "r²SCAN+rVV10": {"zero-point_energy_above_the_free_gas's_eV": 0.02, "gas's_wavenumbers_per_cm": [60, 120, 150], "nearest_contacts_Å": "Ne···H 2.26, Ne···H 2.30, Ne···H 2.36, Ne···H 2.45, Ne···H 2.46, Ne···H 2.75", "gas's_Bader_charge": -0.04, "from_its_centre_to_the_untouched_film's_nearest_atom_Å": 2.18, "film's_largest_move_Å": "H 0.12", "film's_strain_energy_eV": 0.02, "film's_bonds_changed": "none", "film's_atoms_within_4_Å_of_that_centre": "H 0.86 -1.86 -0.94; H -1.69 0.03 1.56; H 0.59 1.05 -2.03; H -0.15 0.95 2.26; H -1.53 1.91 -0.25; H 2.58 0.02 0.96; N 0.94 1.98 -1.80; N 2.44 0.90 1.47; H -2.64 0.02 -1.51; N -1.76 2.35 -1.14; Si -2.58 -1.13 1.64; N 0.40 1.33 3.02; N -1.97 -2.62 0.94; N -0.14 -2.09 2.73; Si 1.50 -3.18 -0.78; H 0.84 -1.91 2.95; N -3.03 -0.88 -1.76; Si -0.37 3.18 -1.82; H -0.81 -1.84 -3.13; Si 1.97 0.71 3.10; Si -0.54 -3.38 1.63; H 0.52 3.40 1.63; Si 2.74 2.08 -1.97"}}, "cell 4": {"energy_above_the_free_gas_eV": {"r²SCAN+rVV10": -0.16, "rev-vdW-DF2": -0.12, "PBE0-D3(BJ)": -0.1, "r²SCAN": -0.06}, "r²SCAN+rVV10": {"zero-point_energy_above_the_free_gas's_eV": 0.01, "gas's_wavenumbers_per_cm": ["soft", 40, 70], "nearest_contacts_Å": "Ne···H 2.65, Ne···H 2.77, Ne···H 2.94, Ne···H 2.99, Ne···H 3.10, Ne···H 3.13", "gas's_Bader_charge": -0.02, "from_its_centre_to_the_untouched_film's_nearest_atom_Å": 2.65, "film's_largest_move_Å": "H 0.02", "film's_strain_energy_eV": 0.0, "film's_bonds_changed": "none", "film's_atoms_within_4_Å_of_that_centre": "H -0.57 -2.30 -1.19; H -0.16 1.44 2.36; H 1.71 -1.73 1.66; H -0.74 2.89 0.06; H -0.88 -2.63 1.38; H -2.86 1.24 0.18; H 1.81 1.36 2.31; N -0.95 -3.07 -0.62; N 2.68 2.14 -0.15; N 1.24 -2.56 2.01; H 0.50 3.18 -1.41; Si -0.77 0.61 3.42; N -3.13 -1.59 0.93; Si 2.94 1.74 1.48; N -1.21 -2.63 2.35; N -2.31 -0.02 2.93; N -3.01 -1.49 -1.63; Si -2.66 -2.65 -0.38; N 0.39 -0.64 3.77; H 3.17 0.54 -2.14; N -3.62 1.28 -0.49; H 3.48 -1.82 -0.36; Si -2.54 -1.68 2.52"}}, "cell 5": {"energy_above_the_free_gas_eV": {"r²SCAN+rVV10": -0.14, "rev-vdW-DF2": -0.12, "PBE0-D3(BJ)": -0.1, "r²SCAN": -0.05}, "r²SCAN+rVV10": {"zero-point_energy_above_the_free_gas's_eV": 0.01, "gas's_wavenumbers_per_cm": ["soft", 30, 60], "nearest_contacts_Å": "Ne···H 2.94, Ne···H 2.99, Ne···H 3.03, Ne···N 3.25, Ne···H 3.38, Ne···N 3.43", "gas's_Bader_charge": -0.02, "from_its_centre_to_the_untouched_film's_nearest_atom_Å": 2.94, "film's_largest_move_Å": "H 0.02", "film's_strain_energy_eV": 0.0, "film's_bonds_changed": "none", "film's_atoms_within_4_Å_of_that_centre": "H -0.88 -0.21 2.80; H -1.53 -2.56 0.17; H 2.52 0.06 1.68; N 2.23 0.36 -2.33; H -0.46 3.31 0.54; N 1.81 2.73 -1.04; H 0.70 -3.42 -0.25; N 3.42 -0.41 1.65; N 0.28 3.65 1.14; N 1.70 -2.41 -2.51; N 0.06 -0.65 -3.83; Si 1.18 0.63 -3.66; Si -2.31 -0.33 3.14; Si 3.05 1.75 -1.73; N 0.36 2.08 -3.32"}}}, "run_times": ["r²SCAN+rVV10 relaxation and vibrations of the free gas, in VASP (1 atoms): 50 s on 16 vCPUs (AMD EPYC).", "single points in r²SCAN+rVV10, then rev-vdW-DF2, then r²SCAN, then PBE0-D3(BJ), in VASP, 16 runs (1 to 133 atoms): 209 to 2,095 s each on 16 vCPUs (AMD EPYC, Intel Xeon).", "r²SCAN+rVV10 relaxation of the film alone, in VASP, 6 runs (132 atoms): 137 to 334 s each on 16 vCPUs (AMD EPYC, Intel Xeon).", "the search for sites and paths with the learned potential PET-MAD-S 1.6, 5 runs (133 atoms): 1,266 to 2,367 s each on 16 vCPUs (AMD EPYC).", "r²SCAN+rVV10 relaxation of the gas at a site, in VASP, 20 runs (133 atoms): 139 to 851 s each on 16 vCPUs (AMD EPYC, Intel Xeon).", "r²SCAN+rVV10 search for the saddle at a top, in VASP, 6 runs (133 atoms): 374 to 967 s each on 16 vCPUs (AMD EPYC, Intel Xeon).", "r²SCAN+rVV10 relaxations from both sides of the highest top, in VASP, 5 runs (133 atoms): 601 to 2,760 s each on 16 vCPUs (AMD EPYC, Intel Xeon).", "single points in r²SCAN+rVV10, in VASP, 10 runs (132 atoms): 198 to 383 s each on 16 vCPUs (AMD EPYC, Intel Xeon).", "r²SCAN+rVV10 vibrations of the gas in the held film, in VASP, 10 runs (133 atoms): 386 to 687 s each on 16 vCPUs (AMD EPYC, Intel Xeon)."]}